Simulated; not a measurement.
{"fragment": "cyclo[CH2CH2CH2CHCH]", "formula": "C5H8", "face": "Rh(211)", "about": "Part of a network of reactions for the thermal atomic layer deposition of Rh on itself. The slab was cut from the crystal at rev-vdW-DF2's lattice (a = 3.811 Å), and is 8.4 Å thick, with its lowest 50% of atoms held. It has (111) terraces three atoms wide, between (100) steps. In rev-vdW-DF2's tests of this slab with Cl, CO and an adatom, a finer k-mesh than the energies' moved an energy of adsorption by up to 0.02 eV (1.3%), a wider cell (where the site was the same) by 0.006 eV (0.4%), and more held layers by 0.03 eV (1.7%), where the percentages are of those energies' mean size. The clean slab has no moment in rev-vdW-DF2, but r²SCAN+rVV10 has a magnetic state that is 2 meV an atom lower, which isn't used.", "method": "Plane-wave PAW DFT. rev-vdW-DF2 made the structures and vibrations, from starts that learned potentials proposed, and r²SCAN+rVV10, optB88-vdW and RPBE are single points on those structures. optB88-vdW is close kin to rev-vdW-DF2, so their agreement shows little, and RPBE has no dispersion, so it binds large fragments too weakly. A star marks what is adsorbed. Each fragment is alone in its cell on a clean face, where a film that grows is crowded and rough. Energies are electronic, with no zero-point energy unless they say so. The slab is Rh72, with its lowest 36 atoms held, in a cell of 1.07 nm² by 25 Å, with a dipole correction. Its k-mesh is 2×2 shifted for structures and 3×3 for energies, which are extrapolated from a Gaussian smearing of 0.2 eV. Each energy had a search for lower electronic states. rev-vdW-DF2's also tested for a magnet, and the other methods have spin only where it found one. Free molecules and solids were relaxed in rev-vdW-DF2 too, in cells and meshes of their own, and each method has one cutoff for them and the slab. Atoms count as bonded within 1.22 times the sum of their covalent radii plus 0.1 Å, and hollows of different stacking aren't told apart. Wavenumbers are with the slab held still, so by the reduced mass the stretch of a bond to one of its atoms is too low, by up to about half where that atom is much the lighter.", "search": "The learned potential PET-MAD relaxed 112 starts, which were made by docking it at random sites. It then tried 96 changes to the lowest. Another learned potential relaxed 144 more starts. DFT relaxed 5 of the proposed structures.", "known_errors": ["Against 9 binding energies of H, O and small molecules on Ru, Rh and Ir, derived from measurements, the mean absolute error was 0.33 eV (29% of the mean size) in rev-vdW-DF2, 0.49 (43%) in r²SCAN+rVV10, 0.33 (29%) in optB88-vdW and 0.29 (25%) in RPBE. In rev-vdW-DF2, all of them were too strong. RPBE's error is mostly that of NH₃ and two alkanes, which it binds too weakly or not at all. In rev-vdW-DF2, 7 differences between them of over 0.2 eV (0.61 on average) were 25% off, and 100% had the right sign. So rev-vdW-DF2 missed our pass mark (0.2 eV and 25%, with differences under 50% off and 85% right in sign). Trends between faces are barely tested. No measured case had a halogen, a precursor or a large ligand, or was on Mo or a compound.", "A random 75 early fragments were searched again, about three times as hard and from another seed. In rev-vdW-DF2 that found a state over 0.1 eV lower (3% of a mean formation energy) in 6 of them, by at most 0.8 eV. The larger ones among them had had about 50 to 65 starts on PET-MAD, where later ones have 112."], "first_starts_that_became_something_else_on_PET-MAD": {"cyclo[CCH2CH2CH2CH]* + H*": 1}, "adsorption_energy_eV": {"reaction": "cyclo[CH2CH2CH2CHCH](g) → cyclo[CH2CH2CH2CHCH]*", "rev-vdW-DF2": -1.88, "r²SCAN+rVV10": -2.19, "optB88-vdW": -1.86, "RPBE": -0.7, "range": "1.49 eV, 90% of their mean size (0.33 eV without RPBE)", "signs": "agree"}, "formation_energy_eV": {"reaction": "5 CH4(g) → cyclo[CH2CH2CH2CHCH]* + 6 H2(g)", "rev-vdW-DF2": 2.93, "r²SCAN+rVV10": 3.24, "optB88-vdW": 2.94, "RPBE": 4.67, "range": "1.74 eV, 51% of their mean size (0.31 eV without RPBE)", "signs": "agree"}, "desorption": {"about": "Whole, by detailed balance with an ideal gas, assuming that every collision sticks with no barrier, on 15 sites a nm². It may react sooner. The adsorbate's atoms vibrate harmonically on a rigid slab, with imaginary modes and those under 50 cm⁻¹ raised to that, which understates the entropy of what is loosely bound.", "°C": [200, 300, 400], "rev-vdW-DF2_zero_point_change_on_adsorbing_eV": -0.02, "free_energy_of_adsorption_at_10_Pa_eV": {"rev-vdW-DF2": [-0.59, -0.33, -0.06], "r²SCAN+rVV10": [-0.9, -0.64, -0.37], "optB88-vdW": [-0.57, -0.31, -0.04], "RPBE": [0.58, 0.85, 1.11]}, "log10_rate_constant_per_s": {"rev-vdW-DF2": [-2.3, 1.1, 3.4], "r²SCAN+rVV10": [-5.6, -1.7, 1.1], "optB88-vdW": [-2.1, 1.3, 3.6], "RPBE": [10.2, 11.4, 12.2], "range": [15.8, 13.1, 11.1], "range_without_RPBE": [3.5, 3.0, 2.5]}}, "in_rev-vdW-DF2": {"bonded": "C to 2 Rh; C to 1 Rh", "bonds_to_the_slab_Å": {"C1–Rh(s)": [2.21, 2.35], "C3–Rh(s)": [2.11]}, "own_bonds_Å": {"C1–C3": 1.44, "C3–C5": 1.52, "C5–C8": 1.54, "C1–C11": 1.52, "C8–C11": 1.54}, "bader_charge_e": -0.09, "bader_charges_e": {"C1": -0.17, "C3": -0.09, "C5": 0.04, "C8": 0.03, "C11": 0.04}, "work_function_eV": {"clean": 5.15, "with_it": 4.52}, "d_band_centre_of_the_bonded_atoms_when_clean_eV": -1.6, "largest_move_of_a_slab_atom_Å": 0.07, "wavenumbers_cm-1": "55 62 89 149 198 233 340 448 580 683 803 817 829 879 891 915 966 991 1026 1038 1097 1151 1185 1212 1241 1263 1290 1333 1406 1415 1426 2604 2883 2889 2900 2913 2943 3000 3048", "poses_and_their_eV_above_it_on_the_structures_mesh": [["C to 2 Rh; C to 1 Rh", 0.0], ["C to 2 Rh; H to 1 Rh; C to 1 Rh", 0.05], ["C to 1 Rh (×2)", 0.07], ["C to 1 Rh (×2)", 0.1]], "structure_Å": "C1 0.00 0.00 1.83; H2 -1.12 0.11 1.99; C3 0.57 -1.28 2.17; H4 -0.05 -2.15 2.41; C5 1.89 -1.05 2.89; H6 2.67 -1.79 2.61; H7 1.72 -1.16 3.98; C8 2.27 0.39 2.53; H9 2.84 0.40 1.58; H10 2.90 0.88 3.29; C11 0.92 1.11 2.32; H12 0.99 1.97 1.63; H13 0.52 1.49 3.28; Rh(s) -1.40 0.59 0.04; Rh(s) 0.71 -1.14 0.07"}, "run_times": ["a search for a fragment's poses with the learned potential PET-MAD (85 atoms): 543 s on 16 vCPUs (AMD EPYC).", "relaxations with a learned potential, and not DFT (85 atoms): 33 s on one shared H100.", "rev-vdW-DF2 relaxation of a slab, 6 runs (72 to 85 atoms): 34 to 1,831 s each on 16 vCPUs (AMD EPYC, Intel Xeon).", "rev-vdW-DF2 single point on a slab, with a search for lower electronic states, 3 runs (72 to 85 atoms): 25 to 363 s each on 16 vCPUs (AMD EPYC).", "r²SCAN+rVV10 single point on a slab, with a search for lower electronic states, 2 runs (72 to 85 atoms): 122 to 422 s each on 16 vCPUs (AMD EPYC, Intel Xeon).", "optB88-vdW single point on a slab, with a search for lower electronic states, 2 runs (72 to 85 atoms): 38 to 151 s each on 16 vCPUs (AMD EPYC, Intel Xeon).", "RPBE single point on a slab, with a search for lower electronic states, 2 runs (72 to 85 atoms): 29 to 58 s each on 16 vCPUs (AMD EPYC).", "rev-vdW-DF2 force constants of an adsorbate by finite differences in the DFT code, 3 runs (85 atoms): 566 to 751 s each on 16 vCPUs (AMD EPYC, Intel Xeon)."]}